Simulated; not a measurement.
{"formula": "W7Mo5", "space_group": "Cmmm", "property": "Bader charges", "method": {"name": "r²SCAN, with Bader's analysis of the density", "program": "our DFT code", "known_error": "In our tests on over 100 crystals, our DFT code's and VASP's mean charges of an element differed by 0.01 e in the median, and by about 0.3 e at most, in perchlorates, where our DFT code's match a calculation with all the electrons."}, "notes": ["Sites are numbered by element in the order of the structure's list, and are given only where an element's atoms differ by 0.05 e or more.", "A Bader charge is not an oxidation state: in a salt it's usually smaller, and in an alloy it also counts how the atoms share the space.", "Our own script averages the atoms' charges, and gives any maximum of the density on a bond between two like atoms of a non-metal or metalloid to those atoms.", "Electrons between the atoms, as in an electride, count as an atom's unless the density has a maximum there.", "The values leave out spin–orbit coupling."], "values": {"mean_charges_e": {"W": -0.06, "Mo": 0.08}, "charges_of_unlike_sites_e": {"W1": -0.04, "W2": -0.09, "W3": -0.05}, "mean_basin_volumes_Å3": {"W": 16.3, "Mo": 15.1}}, "structure": {"cell": {"a": 6.323, "b": 18.975, "c": 3.16}, "sites": [["W", "2a", 0, 0, 0], ["W", "4i", 0, 0.1667, 0], ["W", "8q", 0.2493, 0.4165, 0.5], ["Mo", "2b", 0.5, 0, 0], ["Mo", "4f", 0.25, 0.25, 0.5], ["Mo", "4i", 0, 0.3329, 0]], "relaxed_in": "r²SCAN", "starting_structure": "a calculated one from the Alexandria database"}, "ground_state": {"method": "r²SCAN", "program": "our DFT code", "energy_above_hull_meV_per_atom": 7, "magnetic_order": "none"}, "run_times": {"this_property": ["Our DFT code, r²SCAN single point with Bader charges (12 atoms, 480 k-points): 27 s on 16 vCPUs (Intel Xeon)."]}}